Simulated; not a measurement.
{"step": "CH2OH* → CH2* + OH*", "face": "Ir(211)", "about": "Part of a network of reactions for the thermal atomic layer deposition of Ir on itself. The slab was cut from the crystal at rev-vdW-DF2's lattice (a = 3.859 Å), and is 8.5 Å thick, with its lowest 50% of atoms held. It has (111) terraces three atoms wide, between (100) steps. In rev-vdW-DF2's tests of this slab with Cl, CO and an adatom, a finer k-mesh than the energies' moved an energy of adsorption by up to 0.008 eV (0.4%), a wider cell (where the site was the same) by 0.009 eV (0.5%), and more held layers by 0.02 eV (1.2%), where the percentages are of those energies' mean size.", "method": "Plane-wave PAW DFT in our DFT code. rev-vdW-DF2 made the structures and vibrations, from starts that learned potentials proposed, and r²SCAN+rVV10, optB88-vdW and RPBE are single points on those structures. optB88-vdW is close kin to rev-vdW-DF2, so their agreement shows little, and RPBE has no dispersion, so it binds large fragments too weakly. A star marks what is adsorbed. Each fragment is alone in its cell on a clean face, where a film that grows is crowded and rough. Energies are electronic, with no zero-point energy unless they say so. The slab is Ir72, with its lowest 36 atoms held, in a cell of 1.09 nm² by 25 Å, with a dipole correction. Its k-mesh is 2×2 shifted for structures and 3×3 shifted for energies, which are extrapolated from a Gaussian smearing of 0.2 eV. Each energy had a search for lower electronic states. rev-vdW-DF2's also tested for a magnet, and the other methods have spin only where it found one. Wavenumbers are with the slab held still, so by the reduced mass the stretch of a bond to one of its atoms is too low, by up to about half where that atom is much the lighter. Reactants and products are each at their lowest found, and apart, from runs that aren't among those timed here. Atoms count as bonded within 1.22 times the sum of their covalent radii plus 0.1 Å, and hollows of different stacking aren't told apart.", "search": "The learned potential PET-MAD began 18 scans and 40 guesses with the bonds half made, and refined the lowest, which it also tried at 24 other places. Another learned potential climbed from 32 copies of the lowest tops. DFT tried 3 of the lowest paths, and a lower one may exist. Moves between sites and conformers are taken to be faster than the step. One calculator jumped between all these structures, which is the likely cause of any warning on its trajectory's energy.", "known_errors": ["Against 15 barriers of small molecules on Ru, Rh, Ir and NiAl, derived from measurements (three are those of functionals that match molecular beams, one of them RPBE), the mean absolute error was 0.41 eV (46% of the mean size) in rev-vdW-DF2, 0.50 (55%) in r²SCAN+rVV10, 0.35 (39%) in optB88-vdW and 0.16 (18%) in RPBE. On average rev-vdW-DF2 put the 7 from the gas 0.56 eV (77%) too low, the 5 splittings on the surface 0.29 eV (31%) too low and the 3 recombinations 0.28 eV (22%) too high. In rev-vdW-DF2, 29 differences between them of over 0.2 eV (0.87 on average) were 58% off, and 86% had the right sign. So rev-vdW-DF2 missed our pass mark (0.2 eV and 25%, with differences under 50% off and 85% right in sign). RPBE met it. Trends between faces are barely tested. No measured case had a halogen, a precursor or a large ligand, or was on Mo or a silicide.", "A random 162 steps were searched again on PET-MAD alone, about three times as hard and from another seed. In rev-vdW-DF2 its top was over 0.1 eV lower (about 14% of a typical barrier) in 24, and that much higher in 11. Only 10 of the lower ones were converged saddles that lead to the products, and those were at most 0.5 eV lower.", "As a test of the program alone, VASP made r²SCAN+rVV10 single points on the same structures for 1099 steps of smaller fragments without spin. Its barriers differed from our DFT code's by a mean 0.004 eV (0.6% of their mean size), and by at most 0.03."], "outcome": "The top is a saddle that was converged on DFT's forces, with a negative curvature along its mode. DFT relaxations from its two sides gave the structures before and after it. Those could stop at 0.05 eV/Å, so either may be a shelf and no true minimum.", "top_above_the_reactants_eV": {"rev-vdW-DF2": 0.53, "r²SCAN+rVV10": 0.57, "optB88-vdW": 0.48, "RPBE": 0.45, "range": "0.12 eV, 24% of their mean size (0.09 eV without RPBE)"}, "reaction_energy_eV": {"rev-vdW-DF2": -0.84, "r²SCAN+rVV10": -0.94, "optB88-vdW": -0.85, "RPBE": -0.87, "range": "0.10 eV, 11% of their mean size (0.10 eV without RPBE)", "signs": "agree"}, "rates": {"about": "By transition-state theory, at kT/h over the highest in free energy of the top and the two sides, with no tunnelling, diffusion or count of equivalent paths. Where two fragments meet, a constant is per site, and is to be multiplied by both coverages. The adsorbate's atoms vibrate harmonically on a rigid slab, with imaginary modes and those under 50 cm⁻¹ raised to that, which understates the entropy of what is loosely bound.", "°C": [200, 300, 400], "forward": {"rev-vdW-DF2_zero_point_change_to_the_top_eV": -0.11, "rev-vdW-DF2_prefactor_over_the_top_at_300_°C_per_s": "1.6e+13", "log10_rate_constant_per_s": {"rev-vdW-DF2": [8.6, 9.5, 10.1], "r²SCAN+rVV10": [8.2, 9.2, 9.8], "optB88-vdW": [9.1, 9.9, 10.5], "RPBE": [9.5, 10.2, 10.7], "range": [1.3, 1.0, 0.9], "range_without_RPBE": [0.9, 0.7, 0.7]}}, "backward": {"rev-vdW-DF2_zero_point_change_to_the_top_eV": -0.02, "rev-vdW-DF2_prefactor_over_the_top_at_300_°C_per_s": "1.2e+13", "log10_rate_constant_per_s": {"rev-vdW-DF2": [-1.3, 1.2, 3.0], "r²SCAN+rVV10": [-2.8, 0.0, 2.0], "optB88-vdW": [-0.9, 1.5, 3.3], "RPBE": [-0.9, 1.6, 3.3], "range": [1.9, 1.6, 1.3], "range_without_RPBE": [1.9, 1.5, 1.3]}}}, "in_rev-vdW-DF2": {"apart": {"CH2OH*": "C to 1 Ir; O to 1 Ir", "CH2*": "C to 2 Ir", "OH*": "O to 2 Ir"}, "along_the_path": {"before": {"eV_against_the_top_on_the_structures_mesh": -0.54, "parting_C1–O4_Å": 1.47, "bonded": "C to 1 Ir; O to 1 Ir"}, "top": {"eV_against_the_top_on_the_structures_mesh": 0.0, "parting_C1–O4_Å": 2.15, "bonded": "C to 1 Ir; O to 1 Ir"}, "after": {"eV_against_the_top_on_the_structures_mesh": -1.35, "parting_C1–O4_Å": 5.45, "bonded": "C to 2 Ir; O to 2 Ir"}}, "at_the_top": {"bonds_to_the_slab_Å": {"C1–Ir(s)": [1.91], "O4–Ir(s)": [2.01]}, "own_bonds_Å": {"C1–H2": 1.1, "C1–H3": 1.1, "O4–H5": 0.98}, "bader_charge_e": -0.31, "bader_charges_e": {"C1": -0.1, "H2": 0.08, "H3": 0.09, "O4": -0.93, "H5": 0.55}, "work_function_eV": {"clean": 5.53, "with_it": 5.16}, "d_band_centre_of_the_bonded_atoms_when_clean_eV": -1.9, "largest_move_of_a_slab_atom_Å": 0.1, "wavenumbers_cm-1": "256i 71 126 153 438 485 599 635 674 814 930 1308 2975 3078 3578", "structure_Å": "C1 0.00 0.00 1.85; H2 0.64 0.86 2.09; H3 -0.41 -0.54 2.71; O4 1.68 -1.34 1.94; H5 2.49 -0.79 1.97; Ir(s) -0.70 -0.28 0.10; Ir(s) 1.44 -2.00 0.06"}}, "run_times": ["a search for a fragment's poses with the learned potential PET-MAD (77 atoms): 138 s on 16 vCPUs (AMD EPYC).", "a search for a step's saddles with the learned potential PET-MAD (77 atoms): 970 s on 16 vCPUs (AMD EPYC).", "rev-vdW-DF2 search for a saddle and its ends in our DFT code, with the learned potential PET-MAD choosing the steps, 2 runs (77 atoms): 581 to 762 s each on 16 vCPUs (AMD EPYC).", "rev-vdW-DF2 relaxation of a slab in our DFT code (72 atoms): 37 s on 16 vCPUs (AMD EPYC).", "rev-vdW-DF2 single point on a slab in our DFT code, with a search for lower electronic states, 3 runs (72 to 77 atoms): 23 to 892 s each on 16 vCPUs (AMD EPYC).", "r²SCAN+rVV10 single point on a slab in our DFT code, with a search for lower electronic states, 2 runs (72 to 77 atoms): 120 to 178 s each on 16 vCPUs (AMD EPYC).", "optB88-vdW single point on a slab in our DFT code, with a search for lower electronic states, 2 runs (72 to 77 atoms): 48 to 75 s each on 16 vCPUs (AMD EPYC).", "RPBE single point on a slab in our DFT code, with a search for lower electronic states, 2 runs (72 to 77 atoms): 37 to 132 s each on 16 vCPUs (AMD EPYC, Intel Xeon).", "searches for saddles and their ends with a learned potential, and not DFT (77 atoms): 20 s on one shared H100.", "rev-vdW-DF2 force constants of an adsorbate by finite differences in our DFT code (77 atoms): 619 s on 16 vCPUs (AMD EPYC)."]}